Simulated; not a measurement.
{"formula": "K2V3O8", "space_group": "P4bm", "property": "surface energy and band edges", "of": {"face": "(0 0 1)", "terminations": ["half a plane of K, with 5 O at 1.86 Å beneath it as cut", "half a plane of K, with 3 O at 1.20 Å beneath it as cut"]}, "method": {"name": "r²SCAN+U (U = 1 eV on V) on a slab", "program": "dft"}, "notes": ["The cut leaves half of one plane on each side, and a face that ends in a whole plane can have very different values.", "The cut breaks 25.4 K–O (2.77 to 3.52 Å) bonds per nm², for the two new faces together.", "The slab's two sides differ, so its energy and stress are their means, and any pair of numbers is in the order of the terminations.", "With a U, the d or f electrons at a face may have several states, and no other was sought.", "The slab is bare and stoichiometric. A learned potential (PET-OMat) chose its cut.", "The remaining notes are on the crystal's structure and ground state.", "r²SCAN+U can choose the wrong magnetic order, or give one to a crystal that really has none.", "A U can give moments to a compound with one d electron that really has none, as it does the metal SrVO₃, and VO₂, whose ions really pair."], "caution": "Some of these results are doubtful; see the notes after them.", "values": {"mean_surface_energy_J_per_m2": null, "ionisation_energy_eV": null, "electron_affinity_eV": null}, "structure": {"cell": {"a": 8.872, "c": 5.282}, "sites": [["K", "4c", 0.1691, 0.6691, 0], ["V", "2a", 0, 0, 0.461], ["V", "4c", 0.3659, 0.8659, 0.4685], ["O", "2a", 0, 0, 0.7639], ["O", "2b", 0.5, 0, 0.3465], ["O", "4c", 0.3693, 0.8693, 0.7777], ["O", "8d", 0.0866, 0.1921, 0.3533]], "relaxed_in": "r²SCAN+U (U = 1 eV on V)", "starting_structure": "a calculated one from the Materials Project", "slab": {"atoms": 78, "thickness_A": 15.8, "surface_cell": {"a": 8.87, "b": 8.87, "gamma": 90.0}}}, "ground_state": {"method": "r²SCAN+U", "program": "dft", "energy_above_hull_meV_per_atom": 0, "magnetic_order": "ferromagnetic", "kind_of_order_is_decided_in_this_method": false}, "notes_on_the_results": {"notes": ["Those differ slightly, which adds to the error of any difference between the runs, and can by itself fail a check.", "As cut, the slab has an electric field inside, from a polar cut or from charge that passes between its sides, and it wasn't relaxed. Another termination of this face needn't have one. Such a field tilts a slab's levels, and makes its energy depend on its thickness. So its figures are unreliable, and none is given as a value.", "The remaining notes are on the crystal's structure and ground state.", "The magnetic order is undecided, since the lowest states are too close to rank with confidence."], "on_the_method": {"known_error": "None applies, since it gives no value."}}, "run_times": {"this_property": ["The learned potential PET-OMat, first guess at the structure, which DFT may not use (26 atoms): 7 s on 4 vCPUs (Intel Xeon).", "The learned potential PET-OMat, screening and relaxations of candidate slabs, 8 runs: from 13 s (at most 96 atoms) to 6.6 min (at most 96 atoms, 6 faces) on 16 vCPUs, summing to 28 min.", "r²SCAN+U single point (78 atoms, 9 k-points, spin-polarised, cell with vacuum): 20 min on 16 vCPUs (AMD EPYC).", "r²SCAN+U single point, 2 runs (spin-polarised, cell with vacuum): 19 min (130 atoms, 6 k-points) and 39 min (78 atoms, 49 k-points) on 32 vCPUs (Intel Xeon).", "r²SCAN+U single point, 4 runs (26 atoms, spin-polarised): from 32 s (36 k-points) to 46 s (48 k-points) on 4 vCPUs (AMD EPYC), summing to 2.5 min.", "r²SCAN+U single point, 14 runs (spin-polarised): from 26 s (26 atoms, 60 k-points) to 32 min (182 atoms, 6 k-points, cell with vacuum) on 16 vCPUs, summing to 73 min.", "r²SCAN+U single point, 3 runs (spin-polarised, cell with vacuum): from 19 min (156 atoms, 28 k-points) to 37 min (130 atoms, 42 k-points) on 32 vCPUs (AMD EPYC), summing to 81 min.", "r²SCAN+U relaxation in a fixed cell, 5 runs (spin-polarised): from 49 s (26 atoms, 36 k-points, 6 steps) to 11 min (78 atoms, 8 k-points, cell with vacuum, 27 steps) on 16 vCPUs (AMD EPYC), summing to 20 min.", "r²SCAN+U single point with band energies, 2 runs (78 atoms, 12 k-points, bands at 29 k-points, spin-polarised, cell with vacuum): 4.7 min each on 16 vCPUs (AMD EPYC).", "r²SCAN+U single point with band energies (26 atoms, 16 k-points, bands at 1 k-point, spin-polarised): 22 s on 4 vCPUs (AMD EPYC).", "HSE06 single point with band energies (26 atoms, 16 k-points, bands at 2 k-points, spin-polarised): 50 s on 16 vCPUs (AMD EPYC).", "HSE06 single point, 2 runs (52 atoms, 6 k-points, spin-polarised, cell with vacuum): 62 to 67 min each on 16 vCPUs (AMD EPYC).", "r²SCAN+U single point, out of memory (130 atoms, 42 k-points, spin-polarised, cell with vacuum): 63 s on 32 vCPUs (AMD EPYC).", "Together these used 150 vCPU-hours.", "These runs were for 7 cuts of its faces together."]}}